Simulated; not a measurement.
{"formula": "Cs2RbFe(CN)6", "space_group": "P2_1/c", "property": "surface energy and band edges", "of": {"face": "(1 0 -1)", "termination": "N, with C at 0.98 Å, N at 1.08 Å and N at 1.52 Å beneath it as cut"}, "method": {"name": "r²SCAN on a slab, with HSE06 for the band edges that are marked so", "program": "dft", "known_error": "Magnets with a gap are untested, and on ten faces of other crystals ionisation energies were on average 0.8 eV too low in r²SCAN and 0.4 eV off in HSE06, and up to 1.7 and 1.1 too low."}, "notes": ["The slab was started in the crystal's magnetic order, and no other was tried at the face.", "The band edges are the crystal's own, and leave out the face's states in the gap.", "The moments are sizes, for each element's outermost atoms, however deep those lie. Each is within a sphere whose radius is about 0.4 of its atom's shortest bond, so a change in that bond at the face changes the value by that alone.", "The cut isn't flat, but goes round some atoms.", "The cut breaks 8.6 Cs–N (3.23 to 3.74 Å) and 4.3 Rb–N (2.95 to 3.02 Å) bonds per nm², for the two new faces together.", "The slab's atoms weren't shaken in DFT, so any distortion that orders the orbitals at the face may have been missed. In our tests with a U on six faces whose ions have a choice of orbitals, shaking lowered two surface energies, by 12 and 23%.", "The slab is bare and stoichiometric. A learned potential (PET-OMat) chose its cut and starting positions, from which r²SCAN relaxed it, with its middle held. A reconstruction may have been missed.", "The remaining notes are on the crystal's structure and ground state.", "r²SCAN can choose the wrong magnetic order, or give one to a crystal that really has none."], "caution": "The crystal's structure or ground state is in some doubt; see the notes after the results.", "structure": {"cell": {"a": 7.829, "b": 8.257, "c": 13.516, "beta": 123.98}, "sites": [["Cs", "4e", 0.2185, 0.0758, 0.743], ["Rb", "2a", 0, 0, 0], ["Fe", "2d", 0.5, 0, 0.5], ["C", "4e", 0.2646, 0.1184, 0.4688], ["C", "4e", 0.3322, 0.6915, 0.9496], ["C", "4e", 0.4227, 0.0269, 0.3395], ["N", "4e", 0.1183, 0.1884, 0.4473], ["N", "4e", 0.228, 0.6937, 0.4187], ["N", "4e", 0.377, 0.0479, 0.2423]], "relaxed_in": "r²SCAN", "starting_structure": "a calculated one from the Materials Project", "slab": {"atoms": 96, "thickness_A": 23.5, "surface_cell": {"a": 8.26, "b": 11.21, "gamma": 90.0}}}, "values": {"surface_energy_J_per_m2": 0.21, "ionisation_energy_eV": 6.81, "electron_affinity_eV": 5.87, "ionisation_energy_hse06_eV": 7.99, "electron_affinity_hse06_eV": 4.87, "gap_at_face_eV": 0.49, "filled_surface_states_above_valence_top_eV": 0.45, "tensile_surface_stress_averaged_over_directions_N_per_m": -0.2, "outer_atoms_move_out_from_slab_middle_A": {"N": -0.28}, "moment_within_spheres_of_topmost_atoms_μB": {"Fe": 0.87}, "their_moment_within_spheres_in_the_crystal_μB": {"Fe": 0.87}}, "ground_state": {"method": "r²SCAN", "program": "dft", "energy_above_hull_meV_per_atom": 94, "magnetic_order": "ferromagnetic", "kind_of_order_is_decided_in_this_method": false}, "notes_on_the_results": {"notes": ["The remaining notes are on the crystal's structure and ground state.", "The magnetic order is undecided, since the lowest states are too close to rank with confidence. The spins lie 7.8 Å or more apart and hardly couple, so they would be paramagnetic at all but the lowest temperatures.", "The gap depends on the order: in r²SCAN and on the same k-points, another state, with opposed spins and no net moment, has a gap that is 0.05 eV wider.", "Without a U, the gap in r²SCAN of a compound with moments on an open d shell can be several times too narrow."]}, "run_times": {"this_property": ["The learned potential PET-OMat, first guess at the structure, which DFT may not use (32 atoms): 14 s on 4 vCPUs (AMD EPYC).", "The learned potential PET-OMat, screening and relaxations of candidate slabs, 3 runs (at most 96 atoms): from 2.5 min (1 face) to 11 min (12 faces) on 16 vCPUs, summing to 16 min.", "r²SCAN relaxation in a fixed cell, 6 runs (spin-polarised, cell with vacuum): from 79 s (32 atoms, 9 k-points, 5 steps) to 5.5 min (64 atoms, 6 k-points, 9 steps) on 16 vCPUs, summing to 20 min.", "r²SCAN single point, 12 runs (spin-polarised): from 24 s (32 atoms, 60 k-points) to 11 min (96 atoms, 12 k-points, cell with vacuum) on 16 vCPUs, summing to 28 min.", "r²SCAN single point with band energies, 5 runs (spin-polarised): from 10 s (32 atoms, 12 k-points, bands at 1 k-point) to 23 min (96 atoms, 12 k-points, bands at 17 k-points, cell with vacuum) on 16 vCPUs, summing to 42 min.", "HSE06 single point with band energies (32 atoms, 12 k-points, bands at 3 k-points, spin-polarised): 84 s on 32 vCPUs (Intel Xeon).", "HSE06 single point, 3 runs (spin-polarised, cell with vacuum): from 2.5 min (32 atoms, 6 k-points) to 8.0 min (64 atoms, 6 k-points) on 16 vCPUs (AMD EPYC), summing to 15 min.", "Together these used 33 vCPU-hours.", "These runs were for 3 cuts of its faces together."]}}